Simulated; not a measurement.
{"formula": "Cu6GaO8", "space_group": "Fm-3m", "property": "relaxed structure and formation energy", "method": {"name": "r²SCAN", "program": "dft", "known_error": "On oxides and halides in our tests, it missed measured formation enthalpies by 0.07 eV per atom and volumes by 1% on average. Its competing phases and elements may have used any of our builds. Put on one zero, their energies agreed within 0.13 meV per atom in nine of ten, but about one magnetic run in fifty ended in another state."}, "notes": ["A learned potential took the relaxation's first steps, and DFT finished it. No distortion of lower symmetry was looked for, except any that an order of spins or orbitals brings, so the crystal may be unstable against one.", "The hull is built from a list of measured and predicted phases of these elements, in the same method. Most of those were relaxed by a learned potential and then loosely by DFT, which in a few left the potential's cell as it was.", "In our tests the cohesive energies of 22 transition metals missed by 0.4 eV per atom on average, and a compound carries its elements' errors in proportion.", "The formation energy is relative to fcc Cu, α-Ga and O₂ molecules.", "Our list of phases has no other structure of this formula, so none was compared.", "Without a U, r²SCAN can turn an insulating oxide or halide with moments into a metal.", "r²SCAN can give a metal moments that are too large, or that the real one lacks, and can choose the wrong order."], "caution": "Some of these results are doubtful; see the notes after them.", "structure": {"cell": {"a": 9.011}, "sites": [["Cu", "24d", 0, 0.25, 0.25], ["Ga", "4a", 0, 0, 0], ["O", "32f", 0.1386, 0.1386, 0.1386]], "relaxed_in": "r²SCAN", "before_relaxation": {"source": "a calculated one, made by putting other elements into a structure from the Materials Project or the Crystallography Open Database and relaxing it with the learned potential PET-OMat", "space_group": "Fm-3m", "cell": {"a": 9.11}, "sites": [["Cu", "24d", 0, 0.25, 0.25], ["Ga", "4a", 0, 0, 0], ["O", "32f", 0.1392, 0.1392, 0.1392]]}}, "values": {"formation_energy_eV_per_atom": -0.898, "energy_above_hull_meV_per_atom": 68, "cohesive_energy_eV_per_atom": 4.16, "band_gap_eV": 0.0, "states_at_fermi_level_per_eV_per_atom": 0.04, "unenhanced_sommerfeld_coefficient_mJ_per_K2_per_mol_of_atoms": 0.1, "density_g_per_cm3": 5.26, "volume_Å3_per_atom": 12.2, "magnetic_order": "ferrimagnetic", "kind_of_order_is_decided_in_this_method": false, "net_moment_μB_per_formula_unit": 1.0, "dimensions_of_bonding": 3, "is_polar": false, "nearest_neighbours_Å": {"Cu–O": 1.89, "Ga–O": 2.16}, "neighbours": {"Cu": "4 O at 1.89 Å [CuO₄ square, angles 83 to 97°]", "Ga": "8 O at 2.16 Å [GaO₈ cube]", "O": "3 Cu at 1.89 Å and 1 Ga at 2.16 Å"}, "shortest_distances_of_other_pairs_Å": {"Cu–Cu": 3.19, "Cu–Ga": 3.19}, "lowest_mixture_of_other_formulas": [{"formula": "CuO", "space_group": "C2/c", "share_of_atoms": 0.6, "formation_energy_eV_per_atom": -0.771, "structure_is_from": "the Materials Project"}, {"formula": "Cu3O4", "space_group": "P2_1/c", "share_of_atoms": 0.233, "formation_energy_eV_per_atom": -0.668, "structure_is_by_analogy": true}, {"formula": "Ga2O3", "space_group": "C2/m", "share_of_atoms": 0.167, "formation_energy_eV_per_atom": -2.087, "structure_is_from": "the Materials Project"}], "energy_above_that_mixture_meV_per_atom": 68}, "notes_on_the_results": {"notes": ["The states at the Fermi level are averaged over about 0.1 eV. Its bands overlap so little that this average may be what gives it most of them, so they and the Sommerfeld coefficient are only rough.", "Through its 4 O, Cu shares edges with 2 Ga, and corners with 8 Cu (Cu–O–Cu 115°). Through its 8 O, Ga shares edges with 12 Cu.", "The magnetic order is undecided, since most of the net moment is that of Cu spins, alone or in chains or layers, on which the other spins' couplings largely cancel, and no order was obtained that differs only in that these alternate.", "In its magnetic order, a distortion strains the crystal by up to 2.1% and shifts atoms by up to 0.08 Å, which is averaged out in the structure that is given. Before that averaging, 1/6 of Cu has 4 O at 1.92 Å, 2/3 has 4 O (2 at 1.89 and 2 at 1.91 Å) and 1/6 has 4 O at 1.84 Å.", "It has no gap, as the valence and conduction bands overlap, by at least 0.18 eV."]}, "run_times": {"relaxation_and_ground_state": ["r²SCAN single point, 6 runs (15 atoms): from 10 s (6×6×6 k-mesh, light settings) to 25 s (8×8×8 k-mesh, spin-polarised) on 4 vCPUs (AMD EPYC), summing to 1.7 min.", "r²SCAN single point, 11 runs (spin-polarised): from 9 s (15 atoms, 6×6×6 k-mesh, light settings) to 50 s (30 atoms, 256 k-points) on 16 vCPUs (AMD EPYC), summing to 3.8 min.", "r²SCAN relaxation, 4 runs (spin-polarised): from 13 s (15 atoms, 6×6×6 k-mesh, 5 steps) to 73 s (15 atoms, 6×6×6 k-mesh, 11 steps) on 16 vCPUs (AMD EPYC), summing to 2.4 min.", "r²SCAN single point (15 atoms, 6×6×6 k-mesh, spin-polarised, light settings): 2.4 min on 16 vCPUs (AMD EPYC).", "r²SCAN single point with band energies, 4 runs (15 atoms, 8×8×8 k-mesh, spin-polarised): from 26 s (bands at 15 k-points) to 2.4 min (bands at 323 k-points) on 16 vCPUs, summing to 3.8 min.", "Together these used 3.4 vCPU-hours."]}}